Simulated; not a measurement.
{"formula": "Zr3Sb", "space_group": "I-4", "property": "plasma frequency and Fermi velocity", "method": {"name": "r²SCAN", "program": "The DFT code and BoltzTraP2 26.3.1", "known_error": "In our tests on 28 metals, its plasma frequencies missed the measured ones by 13% in the median and were mostly too high, most of all in the magnets Fe and FeSn, at 1.7 and 2.6 times the measured."}, "notes": ["BoltzTraP2 interpolated the bands from 574 irreducible k-points. The sums over the Fermi surface are at 300 K, without spin–orbit coupling. The plasma frequency is Drude's, unscreened. All electrons are taken to have one mean free path λ, which isn't calculated. Correlations that make electrons heavier are left out."], "caution": "The crystal's structure or ground state is in some doubt; see the notes after the results.", "values": {"plasma_frequency_eV": 1.29, "rms_fermi_velocity_1e5_m_per_s": 1.55, "resistivity_times_mean_free_path_1e-16_ohm_m2": 50.0, "lowest_plasma_frequency_eV": 1.18, "highest_plasma_frequency_eV": 1.48, "resistivity_times_mean_free_path_along_best_axis_1e-16_ohm_m2": 40.5, "resistivity_times_mean_free_path_along_worst_axis_1e-16_ohm_m2": 56.6}, "structure": {"cell": {"a": 11.403, "c": 5.71}, "sites": [["Zr", "8g", 0.0257, 0.1423, 0.2243], ["Zr", "8g", 0.0804, 0.6063, 0.039], ["Zr", "8g", 0.1835, 0.7158, 0.4881], ["Sb", "8g", 0.0362, 0.21, 0.7217]], "relaxed_in": "r²SCAN", "starting_structure": "a calculated one from the Materials Project"}, "ground_state": {"method": "r²SCAN", "program": "dft", "energy_above_hull_meV_per_atom": 0, "magnetic_order": "none"}, "notes_on_the_results": {"notes": ["The plasma frequency is 1.18 eV in the ab plane and 1.48 along c, with a root mean square of 1.29.", "The resistivity times λ is 56.6 × 10⁻¹⁶ Ω m² in the ab plane and 40.5 along c, with a harmonic mean of 50.0.", "The remaining notes are on the crystal's structure and ground state.", "Only estimates put some other structures of this formula higher, so one may still be lower. They rest partly on a stored DFT result in the DFT code's r²SCAN+rVV10, shifted by a fit to the scale of the DFT code's r²SCAN, and partly on a structure that a learned potential relaxed, and DFT didn't."]}, "run_times": {"this_property": ["r²SCAN single point with band energies, 7 runs (16 atoms, 160 k-points): from 22 s (bands at 34 k-points) to 95 s (bands at 574 k-points) on 16 vCPUs (AMD EPYC), summing to 7.5 min.", "BoltzTraP2, band interpolation and Boltzmann transport, 4 runs (16 atoms, 9 bands): from 4 s (34 irreducible k-points) to 5 s (574 irreducible k-points) on 4 vCPUs (AMD EPYC), summing to 17 s.", "Together these used 2.0 vCPU-hours."]}}